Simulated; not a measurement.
{"formula": "CH2N4", "space_group": "P1", "property": "band gap", "method": {"name": "HSE06, without phonons or spin–orbit coupling, but for the values that name the coupling", "program": "dft", "known_error": "In our tests on crystals of molecules or rare-gas atoms, HSE06's gap was 2 to 4.6 eV narrower than our G₀W₀'s and 3.8 narrower than one measured band gap, though 0.3 above one edge of absorption."}, "notes": ["Coordinates of k are in the reciprocal axes of the conventional cell."], "structure": {"cell": {"a": 3.505, "b": 4.674, "c": 4.889, "alpha": 107.9, "beta": 107.6, "gamma": 98.49}, "sites": [["C", "1a", 0, 0, 0], ["H", "1a", 0.1217, 0.1305, 0.4937], ["H", "1a", 0.7945, 0.7685, 0.8949], ["N", "1a", 0.1347, 0.1655, 0.8563], ["N", "1a", 0.1579, 0.1718, 0.3014], ["N", "1a", 0.3786, 0.4423, 0.0782], ["N", "1a", 0.3929, 0.4483, 0.3467]], "relaxed_in": "r²SCAN+rVV10", "starting_structure": "a measured one from the Crystallography Open Database"}, "values": {"band_gap_eV": 6.53, "gap_type": "indirect", "valence_top_at": "zone-boundary point k = (0, 0.5, −0.5)", "conduction_bottom_at": "zone-boundary point k = (0.5, 0, −0.5)", "least_direct_gap_eV": 6.98, "least_direct_gap_at": "Γ", "band_gap_with_spin_orbit_eV": 6.53}, "ground_state": {"method": "r²SCAN+rVV10", "program": "dft", "energy_above_hull_meV_per_atom": 330, "band_gap_eV": 5.45, "magnetic_order": "none"}, "notes_on_the_results": {"notes": ["Spin–orbit coupling doesn't change the gap in r²SCAN on this structure, and so is taken not to change HSE06's.", "The remaining notes are on the crystal's structure and ground state.", "Its volume ends 8% smaller than in the measured structure from which it began. The calculation leaves out thermal and zero-point expansion."]}, "run_times": {"this_property": ["HSE06 single point with band energies (7 atoms, 84 k-points, bands at 7 k-points): 8 s on 16 vCPUs (AMD EPYC).", "r²SCAN single point, 2 runs (7 atoms): 6 s (144 k-points) and 15 s (616 k-points) on 4 vCPUs (AMD EPYC).", "r²SCAN single point with band energies, 2 runs (7 atoms, 144 k-points): 7 s (bands at 36 k-points) and 10 s (bands at 389 k-points) on 4 vCPUs (AMD EPYC).", "r²SCAN+SOC single point with band energies (7 atoms, 144 k-points, with a search for the band edges over many further k-points): 9 s on 16 vCPUs (AMD EPYC).", "Together these used 7.1 vCPU-minutes.", "Of these, the runs added for a study of the band edges with spin–orbit coupling (methods run: r²SCAN, r²SCAN+SOC) used 4.9 vCPU-minutes.", "A calculation may also rest on runs that weren't added for it."]}}